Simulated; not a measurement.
{"material": "amorphous Zn₅₆Si₂₄In₁₂Ga₈ oxide", "family": "amorphous oxide semiconductors", "design": {"base": "Zn", "second": "In", "second_percent": 12, "third": "Si", "third_percent": 24, "fourth": "Ga", "fourth_percent": 8}, "nominal_atomic_percent": {"Ga": 3.42, "In": 5.13, "O": 57.26, "Si": 10.26, "Zn": 23.93}, "method": "One cell of this glass, which learned potentials quenched from the melt and DFT then relaxed. One cell's values scatter about the glass's. Springs kept the hot anions from pairing. So fast a quench leaves more disorder than a real glass has, and the composition may really crystallise or unmix. VASP then calculated the cells in r²SCAN+rVV10 at one k-point, without spin. A cell counts as relaxed if no force is over 0.15 eV/Å. A learned potential proposes how the ions follow a strain or a field, and directions in which it slides are pinned. That can leave one cell's modulus a fifth too high. The moduli are Voigt's averages, an upper bound. Neighbours are counted within 1.32 times the cation's usual distance to its three nearest anions, and their means are over the cations. The mean bond length averages each kind of bond's median. The formation energy is from the elements' crystals and molecules, whose runs had their own cutoff and k-meshes, with no correction. The electrons' responses are plain r²SCAN's. The spectrum is of independent electrons on a finer mesh, with the empty bands raised by HSE06's shift. Tauc's line is fitted where α is 30,000 to 200,000 per cm, and no gap is given where it ends well below the cells' lowest transitions. The index is at 633 nm, from ε∞ in a finite field, with that spectrum's dispersion.", "check_against_measurements": {"summary": "Against measurements on dense films and bulk glasses of oxides and oxynitrides, this method's mean error, and its root-mean-square error in a change, were: density 1% low and 5% (45 cases); Young's modulus 18% low and 21% (29 cases); index 1% high and 3% (34 cases); dielectric constant κ 3% low and 37% (76 cases); Tauc gap 13% low and 23% (31 cases, and 1 with no value). Over amorphous materials of all sorts, they were 1% high and 2% for 50 bond lengths, and 1% high and 13% for 53 coordination numbers. No formation energy or thermal conductivity was compared.", "properties": {"density": {"bar": "met", "least_change_taken_as_resolved": "12%"}, "Young's modulus": {"bar": "missed, with an error in a change of 21% (23% among films), against a bar of 11% and 64% for predicting no change", "least_change_taken_as_resolved": "26%"}, "refractive index": {"bar": "missed, with an error in a change of 4.1% among films, against a bar of 3.5% and 19% for predicting no change", "least_change_taken_as_resolved": "7%"}, "dielectric constant κ": {"bar": "missed, with an error in a change of 37% (45% among films), against a bar of 15% and 90% for predicting no change", "least_change_taken_as_resolved": "57%"}, "mean bond length": {"bar": "missed, with an error in a change of 2.7% among films, against a bar of 2% and 22% for predicting no change", "least_change_taken_as_resolved": "4%"}, "mean coordination number": {"bar": "missed, with an error in a change of 13% (15% among films), against a bar of 10% and 69% for predicting no change", "least_change_taken_as_resolved": "17%"}}}, "atoms_in_the_cell": {"Ga": 4, "In": 4, "O": 56, "Si": 10, "Zn": 24}, "density_g_per_cm3": 4.799, "youngs_modulus_gpa": 104.688, "mean_coordination": 4.286, "mean_bond_length_angstrom": 1.908, "formation_energy_ev_per_atom": -2.063, "bulk_modulus_gpa": 103.785, "shear_modulus_gpa": 39.301, "failures": [], "structure_from_the_learned_potential": {"cubic_cell_side_angstrom": 10.682, "positions_angstrom": {"Ga": [[3.246, 6.247, 5.308], [2.069, 9.202, 4.735], [0.051, 4.685, 9.853], [7.017, 7.914, 2.139]], "In": [[2.71, 2.751, 10.494], [8.524, 10.311, 3.555], [9.194, 5.03, 2.45], [5.645, 5.524, 3.457]], "O": [[3.237, 4.02, 8.923], [9.863, 1.169, 2.124], [1.177, 1.749, 3.569], [0.097, 7.832, 0.752], [9.372, 7.511, 8.603], [7.229, 1.229, 3.386], [4.753, 2.46, 10.395], [2.05, 8.597, 9.883], [3.562, 0.804, 2.112], [3.653, 6.105, 7.085], [9.416, 10.37, 10.053], [3.556, 5.396, 3.718], [1.222, 6.137, 9.552], [7.2, 6.325, 7.747], [7.12, 9.282, 9.715], [7.216, 0.786, 0.516], [5.335, 5.37, 1.411], [1.87, 9.342, 2.865], [9.325, 4.867, 8.401], [0.738, 3.047, 10.12], [0.358, 5.988, 3.137], [8.064, 2.907, 7.157], [5.125, 3.822, 6.822], [1.783, 0.55, 10.682], [9.839, 3.499, 3.654], [1.762, 4.632, 5.7], [2.813, 3.358, 1.841], [7.09, 8.812, 4.097], [8.959, 2.561, 9.657], [7.394, 6.979, 0.516], [3.789, 2.464, 4.225], [1.263, 10.253, 5.935], [1.855, 7.436, 5.143], [7.685, 3.458, 1.786], [5.672, 9.36, 7.187], [6.849, 4.121, 9.351], [0.203, 1.191, 7.696], [9.626, 5.264, 0.453], [3.914, 9.75, 4.697], [8.044, 10.552, 7.121], [8.184, 9.309, 1.582], [7.721, 6.387, 3.185], [5.271, 6.751, 5.154], [2.574, 1.829, 6.481], [2.48, 6.692, 1.075], [9.365, 6.401, 6.096], [5.374, 2.687, 2.245], [5.961, 1.088, 8.437], [4.754, 6.951, 9.6], [4.197, 9.969, 10.159], [2.483, 10.636, 8.268], [5.183, 8.258, 2.082], [9.581, 1.095, 4.755], [6.7, 3.781, 4.201], [5.954, 0.966, 5.868], [9.847, 8.727, 3.972]], "Si": [[1.432, 7.334, 0.009], [1.605, 0.635, 7.069], [10.245, 1.96, 3.538], [8.218, 3.541, 8.639], [3.831, 2.321, 2.628], [6.834, 2.683, 2.994], [2.625, 10.112, 9.789], [7.988, 10.096, 0.147], [8.821, 6.328, 7.63], [6.411, 0.148, 7.205]], "Zn": [[3.181, 5.966, 8.919], [1.965, 2.994, 4.776], [0.43, 5.978, 5.141], [8.738, 9.333, 8.419], [9.164, 7.176, 10.647], [5.927, 3.794, 0.571], [6.504, 2.855, 5.896], [6.541, 6.121, 9.748], [5.579, 5.756, 6.852], [2.136, 5.281, 2.466], [5.331, 8.714, 9.02], [9.253, 1.353, 6.62], [5.184, 2.977, 8.548], [8.676, 2.064, 0.836], [4.071, 0.924, 5.378], [8.512, 7.52, 4.67], [3.076, 3.924, 7.004], [0.362, 7.983, 2.703], [1.523, 0.431, 2.066], [4.412, 6.969, 0.874], [5.508, 0.696, 10.328], [5.531, 8.701, 5.27], [4.042, 9.666, 2.662], [10.582, 1.268, 9.636]]}}, "structure_relaxed_by_dft": {"cubic_cell_side_angstrom": 10.643, "positions_angstrom": {"Ga": [[3.224, 6.225, 5.3], [2.023, 9.18, 4.712], [0.048, 4.649, 9.811], [6.987, 7.89, 2.151]], "In": [[2.695, 2.714, 10.461], [8.518, 10.258, 3.561], [9.15, 5.018, 2.433], [5.607, 5.499, 3.439]], "O": [[3.176, 3.994, 8.896], [9.885, 1.16, 2.104], [1.195, 1.755, 3.578], [0.08, 7.828, 0.745], [9.363, 7.483, 8.567], [7.25, 1.227, 3.37], [4.731, 2.434, 10.343], [2.032, 8.561, 9.818], [3.522, 0.801, 2.089], [3.638, 6.14, 7.081], [9.406, 10.316, 10.014], [3.524, 5.339, 3.72], [1.203, 6.114, 9.508], [7.178, 6.313, 7.724], [7.104, 9.238, 9.682], [7.211, 0.784, 0.526], [5.29, 5.334, 1.399], [1.85, 9.312, 2.832], [9.292, 4.841, 8.36], [0.714, 3.019, 10.171], [0.348, 5.945, 3.111], [8.034, 2.906, 7.101], [5.088, 3.827, 6.796], [1.766, 0.54, 10.632], [9.786, 3.488, 3.645], [1.737, 4.627, 5.71], [2.804, 3.356, 1.831], [7.071, 8.784, 4.097], [8.92, 2.533, 9.604], [7.353, 6.951, 0.528], [3.799, 2.464, 4.211], [1.237, 10.23, 5.931], [1.826, 7.408, 5.098], [7.668, 3.456, 1.765], [5.652, 9.32, 7.159], [6.816, 4.104, 9.305], [0.223, 1.237, 7.683], [9.579, 5.248, 0.441], [3.874, 9.713, 4.68], [8.033, 10.506, 7.076], [8.179, 9.27, 1.591], [7.686, 6.357, 3.184], [5.25, 6.723, 5.126], [2.587, 1.843, 6.464], [2.457, 6.677, 1.069], [9.328, 6.363, 6.066], [5.367, 2.648, 2.221], [5.961, 1.084, 8.403], [4.74, 6.918, 9.561], [4.186, 9.916, 10.151], [2.508, 10.611, 8.233], [5.148, 8.222, 2.098], [9.568, 1.08, 4.743], [6.675, 3.774, 4.177], [5.939, 0.96, 5.828], [9.843, 8.69, 3.994]], "Si": [[1.407, 7.314, 10.642], [1.611, 0.656, 7.051], [10.226, 1.959, 3.535], [8.184, 3.521, 8.592], [3.819, 2.309, 2.61], [6.823, 2.675, 2.974], [2.622, 10.069, 9.75], [7.98, 10.051, 0.155], [8.798, 6.3, 7.601], [6.401, 0.144, 7.165]], "Zn": [[3.156, 5.945, 8.896], [1.982, 3.031, 4.738], [0.411, 5.962, 5.119], [8.723, 9.291, 8.373], [9.117, 7.153, 10.6], [5.907, 3.776, 0.545], [6.463, 2.854, 5.862], [6.518, 6.095, 9.713], [5.551, 5.762, 6.843], [2.119, 5.245, 2.442], [5.312, 8.676, 8.981], [9.237, 1.37, 6.599], [5.15, 2.952, 8.502], [8.674, 2.068, 0.83], [4.056, 0.912, 5.353], [8.478, 7.487, 4.672], [3.041, 3.89, 6.989], [0.369, 7.928, 2.695], [1.456, 0.432, 2.041], [4.391, 6.953, 0.865], [5.505, 0.68, 10.301], [5.493, 8.671, 5.247], [3.985, 9.623, 2.638], [10.557, 1.246, 9.622]]}}, "run_times": ["melt and quench on the learned potential PET-MAD-S 1.6 (with VASP's single points, to correct its pressure), 6 runs (96 to 103 atoms): 2,542 to 4,205 s each on 16 vCPUs (AMD EPYC).", "r²SCAN+rVV10 relaxation in VASP, 6 runs (96 to 103 atoms): 1,183 to 3,533 s each on 16 vCPUs (AMD EPYC, Intel Xeon).", "r²SCAN response to a field in VASP, 4 runs (96 to 103 atoms): 1,978 to 2,538 s each on 16 vCPUs (AMD EPYC).", "r²SCAN+rVV10 force constants in VASP, 4 runs (96 to 103 atoms): 1,314 to 2,056 s each on 16 vCPUs (AMD EPYC, Intel Xeon).", "r²SCAN+rVV10 elastic constants in VASP, 6 runs (96 to 103 atoms): 2,385 to 3,520 s each on 16 vCPUs (AMD EPYC, Intel Xeon).", "HSE06 levels in VASP, 4 runs (96 to 103 atoms): 215 to 417 s each on 16 vCPUs (AMD EPYC, Intel Xeon).", "r²SCAN optical spectrum in VASP, 4 runs (96 to 103 atoms): 1,201 to 2,651 s each on 16 vCPUs (AMD EPYC)."]}